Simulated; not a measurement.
{"material": "Fm-3m NdSe(100) on I4/mcm Ta₂Si(101)", "family": "joints between two conductors", "design": {"substrate": "Ta2Si", "film": "NdSe", "fit": 1}, "method": "One abrupt interface between two stoichiometric slabs in vacuum, at 0 K, with the film strained to the substrate. Indices are on the axes of each space group's standard setting. Each crystal was relaxed beforehand in r²SCAN+rVV10 in VASP. The learned potential PET-MAD ranked its faces and endings, and with D3 chose the arrangement, and but for magnetic metals and some other magnets set the film's thinning and inner displacements and each slab's far face, which DFT holds as they are. r²SCAN+rVV10 in our DFT code (PAW, 480 eV, dipole correction) relaxed up to 6 Å on each side of the interface, and the same atoms of each slab alone, for up to three pairs of endings. The values are those of the pair with the highest work of separation less the cost of its two cuts, which is the potential's less what the bare slabs gain in DFT.", "check_against_measurements": {"summary": "The works were compared with published values for 30 pairs. The 6 pairs of solid elements, whose values rest on estimated surface energies, were 0.27 J/m² off (root mean square), but the 24 of a metal on a carbide, nitride or boride, mostly measured as liquid drops and then raised by 28% (the median by which the solid metals' calculated surface energies exceed their liquids' measured surface tensions), were 1.3 J/m² too high on average, and their differences hardly beat predicting none (1.15 against 1.26 J/m²). The work functions of 41 faces, nearly all of elements, were 0.31 eV off, and 0.11 eV too low on average. Works between other compounds, and the distance, are unchecked. About a fifth of the library was added after this comparison: most of its magnets, ordered alloys and semimetals, every crystal of over 24 atoms, and those with Pr, Nd or a noble gas.", "properties": {"work of separation": {"bar": "missed, with an error in a change of 1.18 J/m², against a bar of 0.45 and 1.44 for predicting no change", "least_change_taken_as_resolved": "1.45 J/m²"}, "contact potential": {"bar": "missed, with an error in a change of 0.41 eV, against a bar of 0.30 and 0.82 for predicting no change", "least_change_taken_as_resolved": "0.45 eV"}}}, "warnings": ["The 4f electrons of Nd are held in the core, as for a trivalent atom, by pslibrary's PAW files with an added f projector that was set by agreement with VASP.", "Nothing tests how far the two crystals would react in time, or whether this interface could be grown. Other faces, endings or oxygen contents can give very different values."], "substrate": {"formula": "Ta2Si", "space_group": "I4/mcm", "lattice_lengths_A": [6.152, 6.152, 5.042], "face": "(101)", "cells_in_the_ending": 1, "outer_planes_before_relaxing": "Ta, Si at 0.3 Å, Ta at 0.7 Å, Ta at 1.9 Å", "on_the_relaxed_bare_face": "each element's outermost atom lies at a depth of 0.0 Å for Si and 0.1 Å for Ta", "bare_work_function_eV": 4.07}, "film": {"formula": "NdSe", "space_group": "Fm-3m", "lattice_lengths_A": [5.956, 5.956, 5.956], "face": "(100)", "cells_in_the_ending": 1, "outer_planes_before_relaxing": "NdSe, NdSe at 3.0 Å", "on_the_relaxed_bare_face": "each element's outermost atom lies at a depth of 0.0 Å for Se and 0.4 Å for Nd", "note": "The lattice lengths are the unstrained crystal's, and the bare levels the strained film's.", "bare_work_function_eV": 2.63}, "fit": "7 cells of NdSe(100) on 5 of Ta₂Si(101), with [001] along [010], in 122.4 Å² and 146 atoms; the film is strained by +3.3% and −4.6% in the plane and +0.4% along its normal", "values": {"work_of_separation_J_per_m2": 1.85, "shortest_distance_across_A": 2.68, "contact_potential_eV": -1.44}, "standard_errors": {}, "definitions": {"work_of_separation_J_per_m2": "The energy to part the interface into two relaxed slabs, with the film still strained.", "shortest_distance_across_A": "The shortest distance between an atom of the substrate and one of the film.", "contact_potential_eV": "The film's work function less the substrate's, on the bare faces that join."}, "search": ["the learned potential PET-MAD, with D3's dispersion, relaxed 32 placings, and has a work of separation of 1.84 J/m² for this one", "Ta₂Si ends, before relaxing and in one cell of its face, in Ta, Si at 0.3 Å, Ta at 0.7 Å, Ta at 1.9 Å", "NdSe ends, before relaxing and in one cell of its face, in NdSe, NdSe at 3.0 Å", "the potential has no spin, and was given La in place of Nd"], "other_endings": [], "bonding": "shortest distance across 2.68 Å (Se–Ta, the film's atom first); contacts within 1.17 times their covalent radii and 0.7 Å of both atoms' shortest: Se–Ta 4.9 per nm² at 2.68–3.06 Å, Nd–Si 6.5 per nm² at 2.82–3.47 Å, Nd–Ta 10.6 per nm² at 3.11–3.87 Å", "structure": {"cell_A": [[-3.764, 4.867, 0.0], [-17.612, -9.733, 0.0], [0.0, 0.0, 35.84]], "symbols": "Ta Si Ta Ta Si Ta Ta Si Ta Ta Si Ta Ta Si Ta Ta Si Ta Ta Si Ta Ta Si Ta Ta Si Ta Ta Si Ta Ta Si Ta Ta Si Ta Ta Si Ta Ta Si Ta Ta Si Ta Ta Si Ta Ta Si Ta Ta Si Ta Ta Si Ta Ta Si Ta Ta Si Ta Ta Si Ta Ta Si Ta Ta Si Ta Ta Si Ta Ta Si Ta Ta Si Ta Ta Si Ta Ta Si Ta Ta Si Ta Nd Se Nd Se Nd Se Nd Se Nd Se Nd Se Nd Se Nd Se Nd Se Nd Se Nd Se Nd Se Nd Se Nd Se Nd Se Nd Se Nd Se Nd Se Nd Se Nd Se Nd Se Nd Se Nd Se Nd Se Nd Se Nd Se Nd Se Nd Se", "substrate_atoms": 90, "positions_from_the_learned_potential_A": [[-12.11, -0.3, 6.94], [-15.83, -4.43, 6.86], [-14.46, -2.2, 7.5], [-12.01, -2.77, 8.64], [-10.65, -0.5, 9.02], [-14.46, -4.69, 9.33], [-14.46, -2.19, 10.58], [-11.94, -1.47, 10.93], [-11.88, -4.08, 11.3], [-14.48, -4.7, 12.55], [-13.18, -2.44, 12.88], [-10.69, -1.71, 13.22], [-11.91, -4.09, 14.5], [-14.4, -3.39, 14.87], [-13.09, -1.13, 15.13], [-10.75, -1.75, 16.41], [-15.53, -4.42, 16.84], [-13.02, -3.74, 17.06], [-7.08, -0.3, 6.94], [-10.8, -4.43, 6.86], [-9.43, -2.2, 7.5], [-6.98, -2.77, 8.64], [-5.63, -0.5, 9.02], [-9.43, -4.69, 9.33], [-9.43, -2.19, 10.58], [-6.91, -1.47, 10.93], [-10.62, 0.78, 11.3], [-9.47, -4.69, 12.52], [-8.17, -2.41, 12.87], [-5.66, -1.7, 13.24], [-10.7, 0.8, 14.45], [-9.43, -3.36, 14.8], [-8.17, -1.08, 15.14], [-5.71, -1.66, 16.3], [-10.52, -4.38, 16.75], [-8.11, -3.26, 17.02], [-2.05, -0.3, 6.94], [-9.54, 0.44, 6.86], [-4.4, -2.2, 7.5], [-5.72, 2.1, 8.64], [-4.36, 4.37, 9.02], [-8.17, 0.18, 9.33], [-4.4, -2.19, 10.58], [-5.64, 3.39, 10.93], [-5.59, 0.78, 11.3], [-8.2, 0.19, 12.52], [-6.9, 2.44, 12.9], [-4.37, 3.12, 13.23], [-5.62, 0.77, 14.51], [-8.2, 1.5, 14.79], [-3.08, -1.14, 15.24], [-4.38, 3.18, 16.28], [-9.5, 0.56, 16.75], [-6.95, 1.18, 16.99], [-18.4, -5.16, 6.94], [-4.51, 0.44, 6.86], [-3.13, 2.67, 7.5], [-18.3, -7.63, 8.64], [-16.95, -5.37, 9.02], [-3.14, 0.18, 9.33], [-3.14, 2.68, 10.58], [-18.23, -6.34, 10.93], [-18.17, -8.95, 11.3], [-3.18, 0.16, 12.53], [-19.47, -7.32, 12.87], [-16.93, -6.62, 13.23], [-18.17, -8.99, 14.47], [-3.13, 1.43, 14.81], [-19.41, -6.06, 15.16], [-16.95, -6.59, 16.19], [-4.34, 0.58, 16.95], [-1.62, 1.19, 16.92], [-13.37, -5.16, 6.94], [-17.09, -9.3, 6.86], [-15.72, -7.06, 7.5], [-17.04, -2.77, 8.64], [-11.92, -5.37, 9.02], [-19.49, -4.69, 9.33], [-15.72, -7.06, 10.58], [-13.2, -6.34, 10.93], [-16.91, -4.08, 11.3], [-19.51, -4.71, 12.52], [-14.42, -7.31, 12.88], [-15.68, -1.72, 13.25], [-16.87, -4.11, 14.47], [-15.63, -8.31, 14.79], [-14.3, -6.04, 15.19], [-15.68, -1.74, 16.45], [-16.78, -9.21, 16.78], [-17.99, -3.85, 16.99], [-4.13, 1.26, 28.62], [-2.25, -1.18, 28.98], [-2.25, -1.18, 25.75], [-4.13, 1.25, 25.7], [-4.11, 1.25, 22.81], [-2.24, -1.18, 22.65], [-2.44, -1.02, 19.08], [-4.22, 1.46, 20.0], [-8.26, 1.95, 28.62], [-6.38, -0.48, 28.98], [-6.38, -0.49, 25.75], [-8.26, 1.95, 25.7], [-8.11, 1.77, 22.67], [-6.23, -0.67, 22.67], [-5.98, -0.84, 19.54], [-7.83, 1.53, 19.61], [-12.75, -1.52, 28.62], [-10.87, -3.96, 28.98], [-10.87, -3.96, 25.75], [-12.75, -1.53, 25.7], [-12.65, -1.68, 22.63], [-10.77, -4.11, 22.69], [-10.61, -4.28, 19.63], [-12.5, -1.92, 19.26], [-8.62, -2.22, 28.62], [-10.51, 0.22, 28.98], [-10.51, 0.21, 25.75], [-8.62, -2.22, 25.7], [-8.45, -2.45, 22.69], [-10.33, -0.02, 22.65], [-10.09, -0.27, 19.54], [-8.19, -2.72, 19.65], [-17.25, -5.0, 28.62], [-15.36, -7.43, 28.98], [-15.37, -7.44, 25.75], [-17.25, -5.01, 25.7], [-17.4, -4.81, 22.67], [-15.54, -7.23, 22.56], [-15.89, -6.86, 19.07], [-17.8, -4.45, 19.66], [-13.12, -5.69, 28.62], [-15.0, -3.26, 28.98], [-15.0, -3.27, 25.75], [-13.12, -5.7, 25.7], [-13.19, -5.61, 22.61], [-15.07, -3.18, 22.68], [-15.2, -3.13, 19.58], [-13.25, -5.51, 19.42], [-17.61, -9.17, 28.62], [-19.49, -6.74, 28.98], [-19.5, -6.74, 25.75], [-17.61, -9.18, 25.7], [-17.73, -9.02, 22.68], [-19.62, -6.57, 22.64], [-19.96, -6.28, 19.02], [-18.11, -8.69, 19.69]], "relaxed_positions_A": [[-12.11, -0.3, 6.94], [-15.83, -4.43, 6.86], [-14.46, -2.2, 7.5], [-12.01, -2.77, 8.64], [-10.65, -0.5, 9.02], [-14.46, -4.69, 9.33], [-14.46, -2.19, 10.58], [-11.94, -1.47, 10.93], [-11.88, -4.08, 11.3], [-14.44, -4.71, 12.58], [-13.17, -2.45, 12.89], [-10.67, -1.72, 13.22], [-11.92, -4.08, 14.54], [-14.41, -3.41, 14.89], [-13.12, -1.15, 15.15], [-10.78, -1.8, 16.46], [-15.56, -4.47, 16.89], [-13.08, -3.68, 17.09], [-7.08, -0.3, 6.94], [-10.8, -4.43, 6.86], [-9.43, -2.2, 7.5], [-6.98, -2.77, 8.64], [-5.63, -0.5, 9.02], [-9.43, -4.69, 9.33], [-9.43, -2.19, 10.58], [-6.91, -1.47, 10.93], [-10.62, 0.78, 11.3], [-9.43, -4.69, 12.58], [-8.17, -2.41, 12.89], [-5.65, -1.72, 13.23], [-10.72, 0.82, 14.5], [-9.44, -3.37, 14.85], [-8.18, -1.09, 15.18], [-5.72, -1.69, 16.37], [-10.57, -4.44, 16.82], [-8.17, -3.23, 17.11], [-2.05, -0.3, 6.94], [-9.54, 0.44, 6.86], [-4.4, -2.2, 7.5], [-5.72, 2.1, 8.64], [-4.36, 4.37, 9.02], [-8.17, 0.18, 9.33], [-4.4, -2.19, 10.58], [-5.64, 3.39, 10.93], [-5.59, 0.78, 11.3], [-8.17, 0.19, 12.56], [-6.89, 2.44, 12.92], [-4.36, 3.11, 13.21], [-5.66, 0.8, 14.55], [-8.21, 1.5, 14.84], [-3.11, -1.14, 15.24], [-4.41, 3.14, 16.35], [-9.57, 0.53, 16.8], [-6.99, 1.12, 17.03], [-18.4, -5.16, 6.94], [-4.51, 0.44, 6.86], [-3.13, 2.67, 7.5], [-18.3, -7.63, 8.64], [-16.95, -5.37, 9.02], [-3.14, 0.18, 9.33], [-3.14, 2.68, 10.58], [-18.23, -6.34, 10.93], [-18.17, -8.95, 11.3], [-3.14, 0.16, 12.56], [-19.47, -7.32, 12.9], [-16.94, -6.64, 13.23], [-18.2, -9.0, 14.51], [-3.16, 1.43, 14.84], [-19.43, -6.06, 15.19], [-16.97, -6.62, 16.25], [-4.37, 0.54, 16.97], [-1.69, 1.24, 16.92], [-13.37, -5.16, 6.94], [-17.09, -9.3, 6.86], [-15.72, -7.06, 7.5], [-17.04, -2.77, 8.64], [-11.92, -5.37, 9.02], [-19.49, -4.69, 9.33], [-15.72, -7.06, 10.58], [-13.2, -6.34, 10.93], [-16.91, -4.08, 11.3], [-19.47, -4.71, 12.56], [-14.42, -7.32, 12.9], [-15.67, -1.74, 13.23], [-16.88, -4.09, 14.52], [-15.65, -8.32, 14.84], [-14.33, -6.04, 15.2], [-15.71, -1.81, 16.46], [-16.84, -9.23, 16.85], [-18.04, -3.87, 17.03], [-4.2, 1.31, 28.49], [-2.32, -1.12, 28.84], [-2.32, -1.13, 25.62], [-4.2, 1.31, 25.57], [-4.19, 1.32, 22.74], [-2.32, -1.12, 22.55], [-2.45, -1.05, 19.05], [-4.22, 1.41, 19.96], [-8.33, 2.01, 28.49], [-6.45, -0.42, 28.84], [-6.45, -0.43, 25.62], [-8.33, 2.0, 25.57], [-8.15, 1.8, 22.63], [-6.29, -0.64, 22.63], [-6.05, -0.82, 19.61], [-7.88, 1.57, 19.66], [-12.83, -1.47, 28.49], [-10.94, -3.9, 28.84], [-10.94, -3.91, 25.62], [-12.83, -1.47, 25.57], [-12.69, -1.67, 22.51], [-10.82, -4.08, 22.62], [-10.68, -4.19, 19.63], [-12.59, -1.86, 19.38], [-8.7, -2.16, 28.49], [-10.58, 0.27, 28.84], [-10.58, 0.26, 25.62], [-8.7, -2.17, 25.57], [-8.48, -2.45, 22.66], [-10.36, -0.02, 22.6], [-10.14, -0.25, 19.56], [-8.23, -2.69, 19.74], [-17.32, -4.94, 28.49], [-15.44, -7.38, 28.84], [-15.44, -7.38, 25.62], [-17.32, -4.95, 25.57], [-17.49, -4.72, 22.67], [-15.63, -7.15, 22.51], [-15.93, -6.83, 19.18], [-17.83, -4.41, 19.74], [-13.19, -5.64, 28.49], [-15.07, -3.21, 28.84], [-15.07, -3.21, 25.62], [-13.19, -5.65, 25.57], [-13.27, -5.55, 22.59], [-15.13, -3.12, 22.59], [-15.28, -3.03, 19.54], [-13.35, -5.41, 19.59], [-17.68, -9.11, 28.49], [-19.57, -6.68, 28.84], [-19.57, -6.69, 25.62], [-17.68, -9.12, 25.57], [-17.84, -8.94, 22.66], [-19.71, -6.49, 22.56], [-19.98, -6.24, 19.08], [-18.15, -8.66, 19.74]], "largest_force_eV_per_A": 0.078}, "run_times": ["structure search with the learned potential PET-MAD and D3 (146 atoms): 198 s on 16 vCPUs (AMD EPYC).", "r²SCAN+rVV10 relaxation of a slab in our DFT code, 3 runs (56 to 146 atoms): 70 to 740 s each on 16 vCPUs (AMD EPYC).", "r²SCAN+rVV10 single point of a slab in our DFT code, 3 runs (56 to 146 atoms): 52 to 421 s each on 16 vCPUs (AMD EPYC)."]}